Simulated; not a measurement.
{"material": "A monolayer of SiGeSeTe (Si and Te above, Ge and Se below), of SnS's type", "series": ["Monolayers of SnS's type, with Si and Te above, X and Se below: the element X changes", "Monolayers of SnS's type, with Si and X above, Ge and Se below: the element X changes", "Monolayers of SnS's type, with Si and Te above, Ge and X below: the element X changes"], "method": "Plane-wave PAW DFT in VASP, with static nuclei and a dipole correction, for a free-standing layer. It's relaxed in r²SCAN+rVV10 at 600 eV and 10×10 k-points, and everything is relaxed again in each of r²SCAN, PBEsol and LDA. In r²SCAN+rVV10, PBEsol and LDA, in which some of its forms have small gaps, the energies of its path and forms are instead from single points on those structures, with 20×20 k-points. The search's forms have no such points. The polar form's lattice is relaxed. HSE06 gives single points on the r²SCAN+rVV10 structures, at 350 eV and 8×8 k-points. Levels are generalised Kohn–Sham ones, on the mesh and the lines of symmetry, or for HSE06 on its mesh and at the main method's edges and valleys. Spin–orbit coupling is left out unless it's named, and starts with spin were tried in r²SCAN+rVV10. The layer's type of structure is assumed, and it may never have been made in that form. The polar form is tested by shaking it and relaxing it again without symmetry, in one cell. A reversal is the same in every cell, on the polar form's lattice. Its path is a climbing-image elastic band without symmetry, by way of the lowest of several forms that lie midway between the polarities. Any other of those that lies under that band's top gets a band too, and the lowest top, to within 1%, is the barrier. It's tested for a lower way beside it, by its curvatures or, if it's a midway form, by a shake. HSE06's barrier is only the highest of its energies at the summits and wells of r²SCAN+rVV10's path, and not its own saddle's. Real layers switch by nuclei and moving walls, so the barrier gives no coercive field or Curie temperature. The FFT grids are set by hand, so that compared runs share them, and VASP warns wherever one is under its accurate size.", "definitions": "The layer has two puckered planes, in a rectangular cell of 4 atoms. Its polar shift is the metals' along x (armchair), against the chalcogens that they face across the layer. The polarisation is the dipole per area, from Berry phases on the straight way from no shift, and the effective charge is a metal's share of that dipole over the shift. The potential's step is the electrostatic potential in the vacuum above less that below, and so is positive where the dipole points up. An electron's vacuum level is that much higher below than above. The barrier is the top of the path over the polar form, with that form's lattice held. A free lattice could instead turn its polar axis by way of the form with the shift along the diagonal, which lies far lower.", "known_errors": ["Against measurements, r²SCAN+rVV10's mean absolute error, as a share of their mean, is 0.4% for lattice constants (16 values; 8% in changes between like cases, with 15 of 16 the right way; mark met); 21% for polar displacements in the types of NbOI₂ and CuInP₂S₆ (8 values, mostly too low; 33% in changes between like cases, with 5 of 5 the right way; mark missed); 5% for the metals' pairing in NbOI₂'s type (3 values, mostly too high; 16% in changes between like cases, with 3 of 3 the right way; mark met); and it's right on whether one cell is polar, antipolar or centred for 17 of 17 compounds (mark met). The marks are our own, and were set beforehand. Nearly all those measurements are of bulk crystals, and some at room temperature. They don't include the lattices of SnS, SnSe, GeS or GeSe, on which the methods differ far more.", "Polarisations and barriers weren't checked against measurements. In an early sample of these monolayers, r²SCAN+rVV10's barriers differ from the RPA's by 4.6% (4 cases, mostly above, and 8% at worst). A barrier depends steeply on the lattice. Repeats with other shakes and four times the search found no lower form, and moved the relaxed barriers by up to 0.2 meV a cell in SnS, GeSe and In₂Se₃, and 2.5 meV (0.9%) in CuInP₂S₆.", "In an early sample, Quantum ESPRESSO differs from VASP by 0.1% (2 cases, mostly below, and 0.8% at worst) in the polarisation, and 3.0% (2 cases, and 47% at worst) in the barrier. Each such percentage is the sum of the differences' sizes over the sum of the values'. A later case can differ by more than the sample's worst.", "Band edges and gaps weren't checked against measurements. These methods' gaps, HSE06's included, are usually under a free layer's quasiparticle gap."], "doubts": ["Some of these results are doubtful; see the notes after them."], "verdict": {"r²SCAN+rVV10": "The polar form is a local minimum.", "r²SCAN": "The polar form is a local minimum.", "PBEsol": "The polar form is a local minimum.", "LDA": "The polar form is a local minimum.", "methods_agree_on_whether_it_has_a_stable_polar_form": "yes", "lower_forms": "Another form, listed below or met on the path of reversal, lies under it by at least 359 meV a cell in r²SCAN+rVV10, 372 meV a cell in r²SCAN, 186 meV a cell in PBEsol and 162 meV a cell in LDA."}, "form_relaxed_from_a_polar_start": {"r²SCAN+rVV10": {"lattice_A": [4.369, 3.969], "thickness_A": 2.68, "polar_shift_A": 0.418}, "r²SCAN": {"lattice_A": [4.499, 3.949], "thickness_A": 2.67, "polar_shift_A": 0.484}, "PBEsol": {"lattice_A": [4.112, 4.004], "thickness_A": 2.77, "polar_shift_A": 0.235}, "LDA": {"lattice_A": [4.077, 3.978], "thickness_A": 2.76, "polar_shift_A": 0.227}, "r²SCAN+rVV10_bonds_A": ["Ge: 2 Se at 2.61, 1 Te at 2.73, 2 Se at 3.33", "Si: 1 Se at 2.40, 2 Te at 2.71, 2 Te at 3.23"], "polarisation_pC_per_m": {"r²SCAN+rVV10": 457.0, "r²SCAN": 479.0, "PBEsol": 327.0, "LDA": 329.0, "HSE06": 447.0}, "effective_charge_e": {"r²SCAN+rVV10": 5.9, "r²SCAN": 5.5, "PBEsol": 7.1, "LDA": 7.3, "HSE06": 5.8}, "potential's_step_V": {"r²SCAN+rVV10": -0.18, "r²SCAN": -0.21, "PBEsol": -0.115, "LDA": -0.083, "HSE06": -0.24}, "gap_eV": {"r²SCAN+rVV10": 0.736, "r²SCAN": 0.85, "PBEsol": 0.251, "PBEsol with spin–orbit coupling": 0.212, "LDA": 0.203, "HSE06": 0.932}, "valence_and_conduction_edges_against_the_vacuum_above_eV": {"r²SCAN+rVV10": [-4.169, -3.433], "r²SCAN": [-4.304, -3.453], "PBEsol": [-3.872, -3.622], "PBEsol with spin–orbit coupling": [-3.832, -3.621], "LDA": [-3.982, -3.779], "HSE06": [-4.278, -3.346]}, "their_places": {"r²SCAN+rVV10": ["0.78 of the way from Γ to X", "0.72 of the way from Γ to X"], "PBEsol with spin–orbit coupling": ["0.75 of the way from Γ to X", "0.15 of the way from X to S"], "HSE06": ["0.75 of the way from Γ to X", "0.75 of the way from Γ to X"]}}, "other_forms'_energies_on_that_lattice_meV_per_cell": {"with no polar shift": {"r²SCAN+rVV10": 229.7, "r²SCAN": 339.96, "PBEsol": 30.96, "LDA": 28.43, "HSE06": 247.23}, "with the shift turned along y": {"r²SCAN+rVV10": 194.11, "r²SCAN": 300.78, "PBEsol": 20.03, "LDA": 18.01}, "with the cell's two metals shifted opposite ways": {"r²SCAN+rVV10": "relaxes to the polar form", "r²SCAN": 214.5, "PBEsol": "relaxes to the polar form", "LDA": "relaxes to the polar form"}, "relaxed from a start with the two planes slid opposite ways, and the metals close together between the chalcogens": {"r²SCAN+rVV10": -359.25, "r²SCAN": -372.29, "PBEsol": -185.97, "LDA": -162.41}}, "other_forms'_energies_on_their_own_lattices_meV_per_cell": {"with no polar shift": {"r²SCAN+rVV10": 105.63, "r²SCAN": 132.17, "PBEsol": 19.32, "LDA": 18.34}, "with the shift along the diagonal": {"r²SCAN+rVV10": 47.81, "r²SCAN": 61.82, "PBEsol": 7.16, "LDA": 6.7}}, "reversal_with_the_lattice_held": {"barrier_meV_per_cell": {"r²SCAN+rVV10": 194.11, "r²SCAN": 286.69, "PBEsol": 20.03, "LDA": 18.01, "HSE06": 205.63}, "methods_agree_that_the_top_is_above_the_polar_form": "yes", "route": {"r²SCAN+rVV10": "By the form with the shift turned along y, which is its top to within 0.5 meV.", "r²SCAN": "Relaxed along its whole length. At its top the upper and lower metals' shifts are 0.18 and −0.06 Å along x, and their mean is 0.18 Å along y.", "PBEsol": "By the form with the shift turned along y, which is its top to within 0.5 meV.", "LDA": "By the form with the shift turned along y, which is its top to within 0.5 meV."}, "r²SCAN+rVV10_path": {"note": "The second half is the first one's image.", "distance_over_all_atoms_A": [0.0, 0.09, 0.22, 0.32, 0.42, 0.56], "energy_meV_per_cell": [0.0, 10.7, 70.1, 126.9, 172.2, 194.1], "polar_shift_A": [0.42, 0.38, 0.29, 0.22, 0.13, 0.0], "bonds_at_the_top_A": ["Ge: 1 Te at 2.68, 2 Se at 2.74, 2 Se at 3.19", "Si: 1 Se at 2.37, 2 Te at 2.86, 2 Te at 3.10"], "largest_force_left_at_the_top_eV_per_A": 0.003}}, "other_forms_in_larger_cells": {"search": "The learned potential PET-MAD relaxed 96 shaken starts in cells of 1×1, 2×1, 1×2, 3×1 and 2×2, on the polar form's lattice. r²SCAN+rVV10 then roughly relaxed its lowest other forms, which can lead back to one that is listed above.", "r²SCAN+rVV10": [{"cell": "2×2", "energy_over_the_polar_form_meV_per_cell": 0.0, "space_group_within_0.1_A": "Pm", "size_of_its_step_V": 0.18, "thickness_A": 2.68}]}, "r²SCAN+rVV10_structure_relaxed_from_a_polar_start": {"cell_A": [[4.369, 0.0, 0.0], [0.0, 3.9692, 0.0], [0.0, 0.0, 17.0]], "fractional_positions": {"Si": "0.0740 0.0000 0.5633", "Ge": "0.6126 0.5000 0.4219", "Te": "0.4933 0.5000 0.5793", "Se": "0.0019 0.0000 0.4232"}}, "notes_on_the_results": {"doubts": ["In r²SCAN+rVV10 and r²SCAN the Berry phase can't be followed from no shift, as when the gap closes on the way. A polarisation is then given only if its last points are smooth, on the smallest branch that points the way in which it grows.", "In r²SCAN+rVV10 and r²SCAN the gap closes with no polar shift or at the top, so those energies depend more on the k-mesh.", "In PBEsol and LDA the form with slid planes has little or no gap, so its energy depends more on the k-mesh."]}, "run_times": ["r²SCAN+rVV10 relaxation in VASP, 10 runs (4 atoms): 216 to 1,126 s each on 16 vCPUs (AMD EPYC, Intel Xeon).", "r²SCAN+rVV10 single point and bands in VASP (4 atoms): 88 s on 32 vCPUs (AMD EPYC).", "r²SCAN+rVV10 relaxation in VASP (4 atoms): 529 s on 8 vCPUs (AMD EPYC).", "r²SCAN+rVV10 elastic band in VASP (4 atoms): 878 s on 32 vCPUs (AMD EPYC).", "r²SCAN+rVV10 Berry phases in VASP (4 atoms): 595 s on 32 vCPUs (Intel Xeon).", "r²SCAN+rVV10 single points in VASP, 13 runs (4 to 16 atoms): 106 to 383 s each on 32 vCPUs (AMD EPYC, Intel Xeon).", "r²SCAN+rVV10 single points in VASP (4 atoms): 181 s on 16 vCPUs (AMD EPYC).", "r²SCAN relaxation in VASP, 10 runs (4 atoms): 180 to 988 s each on 16 vCPUs (AMD EPYC, Intel Xeon).", "r²SCAN single point and bands in VASP (4 atoms): 98 s on 32 vCPUs (AMD EPYC).", "r²SCAN relaxation in VASP (4 atoms): 467 s on 8 vCPUs (AMD EPYC).", "r²SCAN elastic band in VASP, 2 runs (4 atoms): 484 to 1,861 s each on 32 vCPUs (AMD EPYC).", "r²SCAN Berry phases in VASP (4 atoms): 363 s on 32 vCPUs (AMD EPYC).", "PBEsol relaxation in VASP, 8 runs (4 atoms): 151 to 888 s each on 8 vCPUs (AMD EPYC, Intel Xeon).", "PBEsol single point and bands in VASP (4 atoms): 166 s on 16 vCPUs (Intel Xeon).", "PBEsol single point and bands with spin–orbit coupling in VASP (4 atoms): 859 s on 32 vCPUs (AMD EPYC).", "PBEsol relaxation in VASP, 2 runs (4 atoms): 296 to 374 s each on 16 vCPUs (AMD EPYC).", "PBEsol elastic band in VASP (4 atoms): 418 s on 32 vCPUs (AMD EPYC).", "PBEsol Berry phases in VASP (4 atoms): 301 s on 16 vCPUs (AMD EPYC).", "PBEsol single points in VASP, 8 runs (4 atoms): 77 to 149 s each on 16 vCPUs (AMD EPYC, Intel Xeon).", "PBEsol single points in VASP, 5 runs (4 atoms): 67 to 113 s each on 32 vCPUs (AMD EPYC, Intel Xeon).", "LDA relaxation in VASP, 8 runs (4 atoms): 108 to 775 s each on 8 vCPUs (AMD EPYC, Intel Xeon).", "LDA single point and bands in VASP (4 atoms): 122 s on 16 vCPUs (Intel Xeon).", "LDA relaxation in VASP, 2 runs (4 atoms): 209 to 409 s each on 16 vCPUs (AMD EPYC, Intel Xeon).", "LDA elastic band in VASP (4 atoms): 486 s on 32 vCPUs (AMD EPYC).", "LDA Berry phases in VASP (4 atoms): 276 s on 16 vCPUs (Intel Xeon).", "LDA single points in VASP, 8 runs (4 atoms): 47 to 203 s each on 16 vCPUs (AMD EPYC, Intel Xeon).", "LDA single points in VASP, 5 runs (4 atoms): 66 to 108 s each on 32 vCPUs (AMD EPYC, Intel Xeon).", "HSE06 single point in VASP, 3 runs (4 atoms): 755 to 801 s each on 32 vCPUs (AMD EPYC).", "r²SCAN+rVV10 single points with spin in VASP, 2 runs (4 atoms): 446 to 534 s each on 16 vCPUs (AMD EPYC).", "HSE06 Berry phases in VASP (4 atoms): 551 s on 16 vCPUs (Intel Xeon).", "a search for other forms with the learned potential PET-MAD (16 atoms): 67 s on 16 vCPUs (AMD EPYC).", "r²SCAN+rVV10 relaxation in VASP, 2 runs (16 atoms): 439 to 1,819 s each on 32 vCPUs (AMD EPYC)."]}